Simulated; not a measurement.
{"formula": "TiCrAg", "space_group": "P4/nmm", "property": "magnetic ground state among collinear orders", "method": {"name": "r²SCAN", "program": "dft", "known_error": "On metals of V to Ni other than oxides and halides in our tests, it told rightly whether a magnet has a net moment or is an antiferromagnet in 82 of 96, made strong magnets' net moments 14% too large on average, and gave moments to 13 of 22 that have no magnetic order. Its competing phases and elements may have used any of our builds. Put on one zero, their energies agreed within 0.13 meV per atom in nine of ten, but about one magnetic run in fifty ended in another state."}, "notes": ["The moments are spins alone, and a site's is that within a sphere whose radius is about 0.4 of its atom's shortest bond.", "r²SCAN puts the magnetic metals Cr, Fe and Co too low in energy beside many of their compounds, so one that has been made can seem unstable, most of all where that element is among its competing phases.", "Plain r²SCAN's moments in the antiferromagnetic metals that we tested were about right where the measured ones are large, but 1 to 2 μB too high where those are about 2 μB or less. Plain r²SCAN also gives moments, small or large, to many metals that have no magnetic order."], "caution": "Some of these results are doubtful; see the notes after them.", "structure": {"origin_choice": 2, "cell": {"a": 2.924, "c": 11.03}, "sites": [["Ti", "2c", 0.25, 0.25, 0.2195], ["Cr", "2c", 0.25, 0.25, 0.9361], ["Ag", "2c", 0.25, 0.25, 0.5929]], "relaxed_in": "r²SCAN", "starting_structure": "a calculated one from the Alexandria database"}, "values": {"magnetic_order": "antiferromagnetic", "kind_of_order_is_decided_in_this_method": true, "net_moment_μB_per_formula_unit": 0.0, "site_moments_μB": {"Ti": [0.63, -0.63], "Cr": [2.27, -2.27]}, "list_of_orders": [{"order": "the ground state's order (spins opposed in all of the Cr–Cr pairs at 2.50 Å and all at 9.84 Å)", "energy_meV_per_magnetic_atom": -319}, {"order": "spins opposed in all of the Cr–Cr pairs at 2.50 Å and none at 9.84 Å", "energy_meV_per_magnetic_atom": -308}, {"order": "no moments", "energy_meV_per_magnetic_atom": 0}]}, "ground_state": {"method": "r²SCAN", "program": "dft", "energy_above_hull_meV_per_atom": 46}, "notes_on_the_results": {"notes": ["By their coarse meshes of k-points, the list's energies can be several meV off.", "Spins are opposed in all of the Cr–Cr pairs at 2.50 Å and in none at 2.92 Å. The spins form alternating (001) layers, 1.4 to 9.6 Å apart.", "This is the lowest state found from 21 collinear starts. The list's distances and energies, per Cr, are from rougher runs with fewer k-points, on one structure close to the final one. With the two compared states relaxed and with the full k-points, this state lies 211 meV per Cr below the state without moments."]}}